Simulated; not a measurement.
{"property": "formation energy and charge levels of a defect in a 2D semiconductor or insulator", "host": "monolayer WS₂ (2H)", "formula": "WS2", "defect": "Mn on a site of W", "symbol": "Mn_W", "series": ["Atoms on a site of W, in monolayer WS₂, with what is put in changing", "Monolayers with Mn on the site of a cation, with the host changing", "Mn_W in monolayer WS₂, with the biaxial strain changing"], "method": "Plane-wave PAW DFT in our DFT code, on a free-standing monolayer that repeats only in its plane, with no symmetry and no vibrations. r²SCAN+rVV10 made 84 rough relaxations in a cell of 48 sites at one k-point, from different sites, remade bonds, random moves and net spins, and from the lowest neutral shapes among 120 relaxations in the learned potential PET-MAD and in another. r²SCAN+rVV10 relaxed the lowest few at each charge in the main cell of 108 sites at Γ, and HSE06, which has no dispersion here, relaxed the lowest few of those, and each charge's shape at the next. r²SCAN+rVV10 also tried HSE06's lowest. rev-vdW-DF2 relaxed only r²SCAN+rVV10's lowest, or failing that HSE06's. Each of these three functionals has its own lattice, which is held. Forces were brought under 0.025 eV/Å. The charges from −2 to +2 were tried. The screened hybrid is a single point on HSE06's structure. It is r²SCAN with a share of exact exchange that follows the sheet's calculated screening, from 7% at short range to 100% at long range. Spin–orbit coupling is only in the values that name it, which are single points with any moment along the normal. Each listed charge's lowest state in the main cell was tested by our DFT code's search for lower electronic states. A charged cell is corrected to a lone defect by our own form of the dielectric-slab correction (after Komsa and others, Phys. Rev. X 4, 031044), with r²SCAN+rVV10's static polarisabilities and the far atoms' potentials.", "lab_check_and_known_error": "This kind missed its lab check for levels, sites and ionisation energies, and passed it for the type of doping. The levels were measured by tunnelling in Mo and W dichalcogenides on substrates, while these sheets are free, and are themselves uncertain by 0.1 to 0.35 eV. With spin–orbit shifts added, HSE06's one-electron levels missed 21 measured depths by 0.30 eV on average (14% of the gap, against a mark of 10%), mostly by being shallower, and ordered 87% of clearly different pairs rightly. Its charge transition levels missed 12 by 0.29 eV (15%), the screened hybrid's by 0.27 (14%), and both ordered only 55% rightly. HSE06 had the measured type of doping in 24 of 26 cases, and the site, shape or spin in 10 of 14, some of them measured on thicker crystals, and two hosts' ionisation energies missed by 3% on average. Before doubtful measurements were set aside those were 25 of 29, 10 of 15 and, for three hosts, 6%. No formation energy was checked against a measurement. In r²SCAN+rVV10, and mostly in Mo and W dichalcogenides, a cell about twice as large moved formation energies and levels by 0.02 eV on average (under 1% of the mean energy or gap), though a shallow carrier's can move by 0.2. In that functional VASP repeated 49 formation energies to 0.02 eV on average (0.7% of their mean size), and 99 levels to under 0.01 eV (0.3% of the gap). In 59 cases from across this kind, a search with three times the starts found an HSE06 state that was over 0.1 eV lower (4% of a typical gap) at 10 of 195 charges, by up to 0.85 eV, though at none in a Mo or W dichalcogenide.", "definitions": "A defect counts as named while its guests stay near their sites and no other atom leaves its own by most of a bond. Other defects of the same atoms, such as swaps, weren't searched in full. Charge transition levels are thermodynamic, between the lowest shapes and spins found at each charge, and include the weakly screened energy of charging a sheet in vacuum. Of the band gaps, only the screened hybrid's and G₀W₀'s have that energy too, so a level just beyond another method's edge (a negative depth) can be inside a free sheet's gap. The screened hybrid's depths can be a few tenths of an eV too large, as its gap is mostly wider than G₀W₀'s and lacks spin–orbit coupling. A substrate or a dielectric would narrow the gap, and make donors and acceptors shallower. A carrier spreads over the cell if its mean weight on the outer half of the atoms is over 60% of that on all. A charge that is only such a carrier isn't counted, and a method that doesn't hold a charge has no value for its levels. A defect that is positive at mid-gap acts as a donor, and one that is negative as an acceptor, while a neutral one may still be a deep trap. There two charges are given where a level lies within 0.1 eV, and a neutral defect's spread carrier counts as given up. The screening length is 2π times the in-plane polarisability. One-electron levels are Kohn–Sham eigenvalues above that method's valence band, aligned by the far atoms with no charge correction. They're among the ten bands on either side of the last filled one, less those that spread over the cell. Without spin or spin–orbit coupling each holds two electrons. HSE06's solid reservoirs have r²SCAN+rVV10's cells, which are scaled to its own minimum unless they hold layers, chains or molecules. In a limit that is rich in one of the host's elements, the monolayer sets the other's, and no further compound is considered. A method in which the monolayer is unstable against its elements has no such limits. Heights count from the bent sheet, and nearest atoms are in Å from the defect's middle, with z along the normal. Moments are Hirshfeld's. A small v is a vacancy.", "notes": ["The functionals differ over magnetic metals, and HSE06 suits them least, so formation energies from metallic Mn are less sure, though the levels don't rest on that. In HSE06, r²SCAN+rVV10 and rev-vdW-DF2 that metal has 4.0, 2.8 and 0.5 μB, and a cohesion of 2.3, 3.3 and 4.0 eV an atom.", "Mn_W(+1) has opposed moments in HSE06, which favours them, so it may be a broken-symmetry stand-in for the true spin state. Its largest moment is 2.5 μB there, and 0.0 in r²SCAN+rVV10, where a search found a state only 17 meV lower, probably with moments.", "Mn_W(0) has opposed moments in HSE06, which favours them, so it may be a broken-symmetry stand-in for the true spin state. Its largest moment is 3.2 μB there, and 1.7 in r²SCAN+rVV10.", "Mn_W(0) ended with other moments in rev-vdW-DF2 than it started with.", "Mn_W(-1) has opposed moments in HSE06, which favours them, so it may be a broken-symmetry stand-in for the true spin state. Its largest moment is 3.2 μB there, and 2.0 in r²SCAN+rVV10.", "At the charge +2, r²SCAN+rVV10 didn't hold a further hole at the defect."], "host_values": {"lattice_constants_Å": {"HSE06": [3.159], "r²SCAN+rVV10": [3.17], "rev-vdW-DF2": [3.173]}, "bonds_in_HSE06_Å": {"W–S": [2.4]}, "band_gap_eV": {"HSE06": 2.36, "screened hybrid": 2.93, "r²SCAN+rVV10": 1.97, "rev-vdW-DF2": 1.86, "r²SCAN+rVV10 with spin–orbit coupling": 1.71, "G₀W₀ from r²SCAN, on HSE06's structure": 2.7}, "valence_band_from_the_vacuum_eV": {"HSE06": -6.11, "screened hybrid": -6.43, "r²SCAN+rVV10": -5.95, "rev-vdW-DF2": -5.93, "r²SCAN+rVV10 with spin–orbit coupling": -5.72}, "static_screening_length_in_r²SCAN+rVV10_Å": 37.7, "formation_energy_eV_per_formula_unit": {"HSE06": -2.74, "r²SCAN+rVV10": -2.55, "rev-vdW-DF2": -2.49}}, "formation_energy_when_neutral_eV": {"from α-Mn and bcc W": {"HSE06": 2.8, "r²SCAN+rVV10": 1.98, "rev-vdW-DF2": 1.81}, "on the two limits": "They are lower bounds, since a guest's own compounds with the host's elements may form first, which can raise them by several eV.", "W-rich, with Mn from α-Mn": {"HSE06": 2.8, "r²SCAN+rVV10": 1.98, "rev-vdW-DF2": 1.81}, "S-rich, with Mn from α-Mn": {"HSE06": 0.05, "r²SCAN+rVV10": -0.57, "rev-vdW-DF2": -0.68}}, "charge_with_the_Fermi_level_at_mid_gap": {"HSE06": "0", "screened hybrid": "0", "r²SCAN+rVV10": "0", "rev-vdW-DF2": "0"}, "charges_stable_within_the_gap": {"HSE06": [1, 0, -1], "screened hybrid": [1, 0, -1]}, "charge_transition_levels": [{"transition": "(+1/0)", "from_the_vacuum_eV": {"HSE06": -5.63, "screened hybrid": -5.46, "r²SCAN+rVV10": -5.46, "rev-vdW-DF2": -5.31, "r²SCAN+rVV10 with spin–orbit coupling": -5.46}, "above_the_valence_band_eV": {"HSE06": 0.49, "screened hybrid": 0.97, "r²SCAN+rVV10": 0.49, "rev-vdW-DF2": 0.62, "r²SCAN+rVV10 with spin–orbit coupling": 0.26}, "below_the_conduction_band_eV": {"HSE06": 1.88, "screened hybrid": 1.96, "r²SCAN+rVV10": 1.49, "rev-vdW-DF2": 1.25, "r²SCAN+rVV10 with spin–orbit coupling": 1.45}}, {"transition": "(0/-1)", "from_the_vacuum_eV": {"HSE06": -4.52, "screened hybrid": -4.52, "r²SCAN+rVV10": -4.45, "rev-vdW-DF2": -4.34, "r²SCAN+rVV10 with spin–orbit coupling": -4.45}, "above_the_valence_band_eV": {"HSE06": 1.6, "screened hybrid": 1.91, "r²SCAN+rVV10": 1.5, "rev-vdW-DF2": 1.59, "r²SCAN+rVV10 with spin–orbit coupling": 1.28}, "below_the_conduction_band_eV": {"HSE06": 0.76, "screened hybrid": 1.01, "r²SCAN+rVV10": 0.47, "rev-vdW-DF2": 0.27, "r²SCAN+rVV10 with spin–orbit coupling": 0.44}}, {"transition": "(-1/-2)", "from_the_vacuum_eV": {"HSE06": -3.5, "screened hybrid": -3.5, "r²SCAN+rVV10": -3.39, "rev-vdW-DF2": -3.26, "r²SCAN+rVV10 with spin–orbit coupling": -3.4}, "above_the_valence_band_eV": {"HSE06": 2.61, "screened hybrid": 2.93, "r²SCAN+rVV10": 2.56, "rev-vdW-DF2": 2.67, "r²SCAN+rVV10 with spin–orbit coupling": 2.33}, "below_the_conduction_band_eV": {"HSE06": -0.25, "screened hybrid": 0.0, "r²SCAN+rVV10": -0.58, "rev-vdW-DF2": -0.81, "r²SCAN+rVV10 with spin–orbit coupling": -0.62}}], "agreement_of_the_methods": "HSE06, r²SCAN+rVV10 and rev-vdW-DF2 agree on the sign of the formation energy from the elements, and span 0.99 eV, or 35% of the largest. HSE06, screened hybrid, r²SCAN+rVV10 and rev-vdW-DF2 agree on its charge at mid-gap. From the vacuum, the 4 functionals' (+1/0) levels span 0.32 eV, or 14% of HSE06's gap. From the vacuum, the 4 functionals' (0/-1) levels span 0.18 eV, or 8% of HSE06's gap. From the vacuum, the 4 functionals' (-1/-2) levels span 0.24 eV, or 10% of HSE06's gap.", "states": [{"charge": 1, "method": "HSE06", "net_spin_μB": 0, "structure": "One Mn lies on a site of W, with 6 S at 2.33 Å and 6 W at 3.18 Å.", "largest_moments_μB": ["Mn 2.55", "W -0.24", "W -0.24", "W -0.24", "W -0.24", "W -0.24", "W -0.24"], "Bader_charges_e": ["Mn +1.07"], "one_electron_levels_in_the_gap_eV": {"HSE06": ["1.26 (×2): up, empty, 53% on W, 39% on S, 9% on Mn", "1.39: up, empty, 60% on W, 34% on S, 6% on Mn", "1.58 (×2): up, empty, 63% on S, 32% on Mn, 5% on W"], "r²SCAN+rVV10 with spin–orbit coupling": ["0.89 (×2): empty", "1.00 (×2): empty", "1.08 (×2): empty", "1.62 (×2): empty", "1.65 (×2): empty"]}, "charge_correction_eV": 0.77, "nearest_atoms": ["Mn 0.00 0.00 0.00", "S -1.54 -0.89 1.51", "S -1.54 -0.89 -1.51", "S 0.00 1.78 1.51", "S 0.00 1.78 -1.51", "S 1.54 -0.89 1.51", "S 1.54 -0.89 -1.51", "W -1.60 -2.75 0.00", "W 1.58 2.76 0.00", "W -3.18 -0.01 0.00", "W -1.59 2.76 0.00", "W 1.60 -2.75 0.00", "W 3.18 -0.01 0.00"], "next_states_found": [{"higher_by_eV": {"HSE06": 0.53}, "net_spin_μB": 2, "structure": "One Mn lies 0.16 Å sideways from a site of W, with 6 S at 2.29 (×2) and 2.36 (×4) Å and 6 W at 3.07 (×2), 3.17 (×2) and 3.37 (×2) Å. Its moments are opposed (a broken-symmetry state), so this isn't a true gap between multiplets."}]}, {"charge": 0, "method": "HSE06", "net_spin_μB": 1, "structure": "One Mn lies 0.16 Å sideways from a site of W, with 6 S at 2.33 (×4) and 2.56 (×2) Å and 6 W at 3.06 (×2), 3.18 (×2) and 3.32 (×2) Å.", "largest_moments_μB": ["Mn 3.17", "W -0.30", "W -0.30", "W -0.24", "W -0.24", "W -0.23", "W -0.23"], "Bader_charges_e": ["Mn +1.15"], "one_electron_levels_in_the_gap_eV": {"HSE06": ["0.36: up, filled, 78% on S, 17% on Mn, 5% on W", "1.47 (×2): up, empty, 53% on W, 39% on S, 8% on Mn", "1.73: up, empty, 59% on W, 34% on S, 6% on Mn", "1.97: up, empty, 59% on S, 36% on Mn, 6% on W", "0.19: down, filled, 54% on W, 37% on S, 9% on Mn"], "r²SCAN+rVV10 with spin–orbit coupling": ["0.54: filled", "0.95: empty", "1.12: empty", "1.33: empty", "1.52: empty", "1.55: empty"]}, "nearest_atoms": ["Mn 0.00 0.00 0.00", "S -0.12 1.75 -1.54", "S 1.45 -0.98 -1.54", "S -0.12 1.75 1.53", "S 1.45 -0.98 1.53", "S -1.76 -1.02 1.55", "S -1.76 -1.02 -1.56", "W 3.06 -0.09 0.00", "W 1.45 2.70 0.00", "W -1.71 2.69 0.00", "W 1.47 -2.82 0.00", "W -3.32 -0.11 0.00", "W -1.75 -2.82 0.00"], "next_states_found": [{"higher_by_eV": {"HSE06": 0.12}, "net_spin_μB": 1, "structure": "One Mn lies 0.11 Å sideways from a site of W, with 6 S at 2.31 (×2) and 2.33 (×4) Å and 6 W at 3.11 (×2), 3.16 (×2) and 3.28 (×2) Å. Its moments are opposed (a broken-symmetry state), so this isn't a true gap between multiplets."}, {"higher_by_eV": {"HSE06": 0.39}, "net_spin_μB": 3, "structure": "One Mn lies 0.26 Å sideways from a site of W, with 6 S at 2.29 (×2), 2.36 (×2) and 2.60 (×2) Å and 6 W at 2.96, 3.06, 3.09, 3.33 (×2) and 3.47 Å."}]}, {"charge": -1, "method": "HSE06", "net_spin_μB": 2, "structure": "One Mn lies 0.22 Å sideways from a site of W, with 6 S at 2.32 (×4) and 2.56 (×2) Å and 6 W at 3.00, 3.04, 3.14, 3.26, 3.32 and 3.41 Å.", "largest_moments_μB": ["Mn 3.20", "W -0.32", "W -0.23", "W -0.20", "W -0.17", "S -0.07", "S -0.07"], "Bader_charges_e": ["Mn +1.17"], "one_electron_levels_in_the_gap_eV": {"HSE06": ["0.57: up, filled, 79% on S, 17% on Mn, 5% on W", "0.93: up, filled, 56% on W, 38% on S, 6% on Mn", "1.75: up, empty, 51% on W, 41% on S, 8% on Mn", "1.80: up, empty, 56% on W, 34% on S, 10% on Mn", "2.24: up, empty, 57% on S, 37% on Mn, 6% on W", "0.09: down, filled, 61% on W, 33% on S, 6% on Mn", "0.25: down, filled, 60% on W, 33% on S, 6% on Mn", "0.56: down, filled, 54% on W, 36% on S, 9% on Mn"], "r²SCAN+rVV10 with spin–orbit coupling": ["0.08: filled", "0.20: filled", "0.76: filled", "0.82: filled", "1.29: empty", "1.53: empty"]}, "charge_correction_eV": 0.81, "nearest_atoms": ["Mn 0.00 0.00 0.00", "S 1.40 -1.06 1.52", "S 1.40 -1.06 -1.52", "S -0.13 1.72 1.55", "S -0.13 1.72 -1.55", "S -1.73 -1.09 -1.54", "S -1.73 -1.09 1.54", "W 1.44 2.64 0.00", "W 3.03 -0.19 0.00", "W -1.71 2.63 0.00", "W -3.31 -0.21 0.00", "W 1.41 -2.94 0.00", "W -1.71 -2.94 0.00"], "next_states_found": [{"higher_by_eV": {"HSE06": 0.12}, "net_spin_μB": 2, "structure": "One Mn lies 0.11 Å sideways from a site of W, with 6 S at 2.31 (×4) and 2.33 (×2) Å and 6 W at 3.08 (×2), 3.22 (×2) and 3.27 (×2) Å."}, {"higher_by_eV": {"HSE06": 0.38}, "net_spin_μB": 4, "structure": "One Mn lies 0.27 Å sideways from a site of W, with 6 S at 2.30 (×2), 2.34 (×2) and 2.62 (×2) Å and 6 W at 2.96, 2.99, 3.20, 3.29, 3.40 and 3.45 Å."}]}, {"charge": -2, "method": "HSE06", "net_spin_μB": 3, "structure": "One Mn lies 0.23 Å sideways from a site of W, with 6 S at 2.32 (×4) and 2.56 (×2) Å and 6 W at 3.00 (×2), 3.23 (×2) and 3.38 (×2) Å.", "largest_moments_μB": ["Mn 3.24", "W -0.21", "W -0.21", "S 0.09", "S 0.09"], "Bader_charges_e": ["Mn +1.20"], "one_electron_levels_in_the_gap_eV": {"HSE06": ["0.80: up, filled, 79% on S, 16% on Mn, 5% on W", "1.10: up, filled, 54% on W, 39% on S, 7% on Mn", "1.24: up, filled, 56% on W, 39% on S, 5% on Mn", "1.99: up, empty, 52% on W, 36% on S, 12% on Mn", "0.22: down, filled, 58% on W, 34% on S, 8% on Mn", "0.56: down, filled, 60% on W, 33% on S, 7% on Mn", "0.89: down, filled, 52% on W, 38% on S, 10% on Mn"], "r²SCAN+rVV10 with spin–orbit coupling": ["0.11: filled", "0.36 (×2): filled", "1.02 (×2): filled", "1.11: filled"]}, "charge_correction_eV": 3.19, "nearest_atoms": ["Mn 0.00 0.00 0.00", "S 0.21 1.73 -1.53", "S 0.21 1.73 1.53", "S -1.39 -1.05 -1.53", "S -1.39 -1.05 1.53", "S 1.77 -1.02 1.54", "S 1.77 -1.02 -1.54", "W -1.36 2.67 0.00", "W -2.99 -0.16 0.00", "W 1.77 -2.88 0.00", "W 3.38 -0.10 0.00", "W 1.83 2.66 0.00", "W -1.39 -2.92 0.00"], "next_states_found": [{"higher_by_eV": {"HSE06": 0.12}, "net_spin_μB": 3, "structure": "One Mn lies on a site of W, with 6 S at 2.31 (×3) and 2.34 (×3) Å and 6 W at 3.20 Å."}, {"higher_by_eV": {"HSE06": 0.45}, "net_spin_μB": 5, "structure": "One Mn lies 0.24 Å sideways from a site of W, with 6 S at 2.29 (×2), 2.36 (×2) and 2.62 (×2) Å and 6 W at 3.00, 3.06, 3.16, 3.30, 3.38 and 3.45 Å."}]}], "lowest_neutral_shapes_of_the_search": [{"method": "r²SCAN+rVV10, roughly, in the small cell", "above_the_lowest_eV": 0.0, "net_spin_μB": 1, "structure": "One Mn lies 0.12 Å sideways from a site of W, with 6 S at 2.30 (×2) and 2.33 (×4) Å and 6 W at 3.08 (×2), 3.17 (×2) and 3.30 (×2) Å."}, {"method": "r²SCAN+rVV10, roughly, in the small cell", "above_the_lowest_eV": 0.12, "net_spin_μB": 1, "structure": "One Mn lies 0.09 Å along the normal and 0.11 Å sideways from a site of W, with 6 S at 2.29 (×2), 2.34 (×3) and 2.66 Å and 6 W at 3.09 (×2), 3.18 (×2) and 3.28 (×2) Å."}, {"method": "r²SCAN+rVV10, roughly, in the small cell", "above_the_lowest_eV": 1.21, "net_spin_μB": 5, "structure": "One Mn lies 0.32 Å sideways from a site of W, with 6 S at 2.30 (×4), 2.65 and 2.68 Å and 6 W at 2.92 (×2), 3.26 (×2) and 3.49 (×2) Å."}], "run_times": ["r²SCAN+rVV10 single point in our DFT code (48 atoms): 13 s on 4 vCPUs (AMD EPYC).", "r²SCAN+rVV10 rough relaxations of the search, up to eight in turn, in our DFT code, 20 runs (48 atoms): 18 to 2,323 s each on 4 vCPUs (AMD EPYC, Intel Xeon).", "relaxations with a learned potential, and not DFT (48 atoms): 6 s on one shared H100.", "relaxations with the learned potential PET-MAD, and not DFT (48 atoms): 166 s on 16 vCPUs (AMD EPYC).", "r²SCAN+rVV10 single point in our DFT code, 6 runs (108 atoms): 21 to 46 s each on 16 vCPUs (AMD EPYC).", "r²SCAN+rVV10 relaxation in our DFT code, 14 runs (108 atoms): 29 to 129 s each on 16 vCPUs (AMD EPYC, Intel Xeon).", "HSE06 single point in our DFT code (108 atoms): 15 s on one H200.", "HSE06 relaxation in our DFT code, 4 runs (108 atoms): 12 to 24 s each on one H100.", "HSE06 relaxation in our DFT code, 9 runs (108 atoms): 12 to 30 s each on one H200.", "HSE06 search for a lower electronic state in our DFT code, 4 runs (108 atoms): 38 to 62 s each on one H200.", "r²SCAN+rVV10 search for a lower electronic state in our DFT code, 6 runs (108 atoms): 124 to 336 s each on 16 vCPUs (AMD EPYC, Intel Xeon).", "screened hybrid single point in our DFT code (108 atoms): 20 s on one H200.", "screened hybrid single point with a search for a lower electronic state in our DFT code, 4 runs (108 atoms): 69 to 76 s each on one H200.", "rev-vdW-DF2 single point in our DFT code (108 atoms): 19 s on 16 vCPUs (AMD EPYC).", "rev-vdW-DF2 relaxation with a search for a lower electronic state in our DFT code, 4 runs (108 atoms): 36 to 124 s each on 16 vCPUs (AMD EPYC).", "r²SCAN+rVV10 spin–orbit single point in our DFT code (108 atoms): 9 s on one H200.", "r²SCAN+rVV10 spin–orbit single point with a search for a lower electronic state in our DFT code, 3 runs (108 atoms): 21 to 29 s each on one H200.", "r²SCAN+rVV10 spin–orbit single point with a search for a lower electronic state in our DFT code (108 atoms): 30 s on one H100."]}